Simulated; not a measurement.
{"formula": "SbSeCl", "space_group": "Pnma", "property": "spin–orbit splittings at the band edges", "method": {"name": "r²SCAN with spin–orbit coupling", "program": "dft", "known_error": "In our tests on 11 semiconductors with no atom heavier than tellurium, r²SCAN's split-off energies were typically 5% under the measured ones (in Carrier and Wei, arXiv:cond-mat/0403409), while its gaps are usually too narrow, and its spin splittings have had only one test against measurement (Sakano et al., arXiv:1205.3005)."}, "notes": ["The bands, and so the gap, were made self-consistent with spin–orbit coupling, with no atom moved.", "The crystal has an inversion, which with time reversal keeps every level twofold, so no band's spins are split.", "Coordinates of k are in the reciprocal axes of the conventional cell.", "The remaining notes are on the crystal's structure and ground state.", "The gap in r²SCAN+rVV10 is typically 20 to 30% too narrow, by our tests."], "caution": "The crystal's structure or ground state is in some doubt; see the notes after the results.", "values": {"r²SCAN_gap_without_the_coupling_eV": 1.75, "r²SCAN_gap_with_the_coupling_eV": 1.66, "valence_top_at": "Γ", "conduction_bottom_at": "near k = (0.42, 0, 0.38)", "valence_spin_splitting_meV": 0, "valence_spin_splitting_coefficient_α_eV_Å": 0, "conduction_spin_splitting_meV": 0, "conduction_spin_splitting_coefficient_α_eV_Å": 0}, "structure": {"cell": {"a": 8.383, "b": 4.036, "c": 9.299}, "sites": [["Sb", "4c", 0.1817, 0.25, 0.0802], ["Se", "4c", 0.0267, 0.25, 0.8338], ["Cl", "4c", 0.1537, 0.25, 0.4323]], "relaxed_in": "r²SCAN+rVV10", "starting_structure": "a calculated one from the Open Quantum Materials Database"}, "ground_state": {"method": "r²SCAN+rVV10", "program": "dft", "energy_above_hull_meV_per_atom": 0, "magnetic_order": "none"}, "notes_on_the_results": {"notes": ["Without the coupling, neither edge is a threefold level that lies clear of the other bands, so no split-off energy is given.", "The remaining notes are on the crystal's structure and ground state.", "The crystal's relaxation moved far from the starting structure."]}, "run_times": {"this_property": ["r²SCAN single point, 2 runs (12 atoms): 10 s (36 k-points) and 20 s (126 k-points) on 4 vCPUs (Intel Xeon).", "r²SCAN single point with band energies (12 atoms, 36 k-points, bands at 76 k-points): 12 s on 16 vCPUs (Intel Xeon).", "r²SCAN single point with band energies, 3 runs (12 atoms, 36 k-points): from 15 s (bands at 15 k-points) to 28 s (bands at 40 k-points) on 4 vCPUs (Intel Xeon), summing to 68 s.", "r²SCAN+SOC single point with band energies (12 atoms, 36 k-points, with a search for the band edges over many further k-points): 13 s on 16 vCPUs (AMD EPYC).", "Together these used 13 vCPU-minutes."]}}